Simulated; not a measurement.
{"material": "amorphous ZrSiO₄", "defect": "Fe in place of Si", "method": "These results are calculated by density functional theory, in the hybrid HSE06 unless a key names another functional. The film is modelled by 6 periodic cells, with no surface, which were chosen from 8 for a low energy, a wide gap and few dangling bonds. First the learned potential PET-MAD-S 1.6 quenched them from the melt at about 70 K/ps, with springs to keep hot anions from pairing. r²SCAN then aged each by keeping whichever of over 100 local disturbances lowered it, and r²SCAN+rVV10 relaxed it to zero stress. Plain r²SCAN then relaxed its atoms once more. Each site is a random Si atom of a cell. The film only relaxes about the defect, and isn't melted or annealed with it, so an impurity that was there during growth may be bonded otherwise. Our plane-wave PAW DFT code relaxed each charge at fixed volume and spin, first in r²SCAN (500 eV) from distorted starts and from the neighbouring charges' structures, and then in HSE06 (450 eV) from the best of those, at Γ. Spin–orbit coupling and zero-point motion are left out. Charged cells have Kumagai and Oba's correction, and vertical levels that of Gake et al., both in our own code, with the film's dielectric constants from perturbation theory in r²SCAN, at Γ in one to three of its cells.", "known_error": "In our tests, mostly on vacancies, H and main-group guests in oxides and nitrides, a site's thermodynamic level in HSE06 moved by 0.05 eV in VASP at the same structures (root mean square), by 0.2 in a cell four times as large, and by 0.2 with 60% more starts, which moved a mean of six sites by 0.1. Most hardly moved, and a few by 1 eV or more. Those starts moved HSE06's vertical levels by 0.4 eV, and formation energies in both HSE06 and r²SCAN by 0.2, apart from two sites in Si₃N₄. Where we compared them, HSE06's gaps of such cells lay from about 1.5 eV under measured ones (SiO₂ and AlN) to about 1 over (Nb₂O₅), so whether a level near an edge is in a real film's gap isn't settled.", "check_against_measurements": "In HSE06, eleven vertical levels in amorphous oxides were 0.9 eV from measured absorption, photoemission and detrapping energies (root mean square), which misses our bar of 0.6, though an absorption also has the attraction that these leave out. The error in a change was 1.2 eV, against 2.1 for predicting none. HSE06's thermodynamic levels in two silicate glasses failed against redox potentials in melts: under 80% of pairs were in order, and changes were worse than predicting none. A melt compensates each charge and these cells don't, and the errors follow the defect's charge, by about 1 eV for each unit.", "definitions": "A level is the Fermi level at which two relaxed charges are equal in energy, whatever barrier lies between them. A vertical level keeps the atoms of its first charge, and has no attraction between electron and hole. Each method's edges are its own highest filled and lowest empty levels of the same cell with nothing added. They can be tail states, and they and the film's own traps can lie on the miscoordinated atoms that a fast quench leaves. U is the level at which a charge gains an electron less that at which it loses one. It is given only at sites where every carrier is on or beside the defect, and the spin on the Fe changes in both steps with no bond between anions made or broken, so its mean needn't be the difference of the mean levels. A carrier counts as spread if under about half of it lies in a sphere of 15 atoms' volume. So small a cell can't hold a shallow, hydrogen-like state. A state with no unpaired electron is spin-restricted. Each method has its own state of each charge, which is the lowest that it found, except that one with a spread carrier has to be 0.7 eV lower to count, and one with a carrier trapped elsewhere 0.5 eV. Charges that weren't tried can be lower, as the film itself can trap further carriers. A bond is any contact within 0.45 Å of the covalent radii's sum that no third atom bridges at over 80°. Formation energies have the Fermi level at the method's own valence edge, and exchange atoms with bcc Fe and Si. They leave out what the glass itself gained, where undoing the defect shows a gain. If the Fe held all the change, its formal valence would be the charge plus 4. An atom's spin or share is that in its Voronoi cell.", "charges_tried": ["+1", "0", "−1", "−2", "−3"], "site": "4 of 6", "place_angstrom": [3.12, 10.29, 3.84], "bonds_of_the_Si_that_was_there_in_r2scan": "O at 1.59, O at 1.60, O at 1.63, O at 1.65 Å", "the_host_cells_atoms_by_number_of_bonds_in_r2scan": {"O": {"2": 33, "3": 35, "4": 4}, "Si": {"4": 17, "5": 1}, "Zr": {"6": 12, "7": 6}}, "structure_before_relaxing_made_from_the_r2scan_host": {"lattice_angstrom": [[10.846, 0.21, 0.172], [0.213, 11.21, -0.001], [0.174, 0.002, 11.579]], "positions_angstrom": {"O1": [8.57, 2.97, 5.72], "O2": [5.64, 5.41, 5.76], "O3": [2.3, 5.78, 4.35], "O4": [2.47, 7.05, 11.01], "O5": [10.62, 5.9, 10.34], "O6": [0.46, 8.0, 5.78], "O7": [3.17, 10.49, 6.96], "O8": [10.67, 8.79, 9.89], "O9": [7.76, 0.84, 7.7], "O10": [6.37, 3.26, 7.26], "O11": [8.54, 9.72, 11.1], "O12": [6.51, 10.5, 3.13], "O13": [4.88, 1.15, 6.89], "O14": [5.99, 8.44, 1.15], "O15": [8.59, 6.03, 6.88], "O16": [7.96, 0.76, 4.34], "O17": [9.35, 3.87, 8.25], "O18": [7.89, 5.31, 4.38], "O19": [8.63, 9.18, 2.43], "O20": [5.11, 4.96, 3.17], "O21": [10.16, 7.31, 1.25], "O22": [7.58, 3.14, 3.2], "O23": [6.12, 10.3, 8.49], "O24": [3.49, 7.21, 6.15], "O25": [8.72, 9.7, 8.37], "O26": [3.63, 1.15, 0.22], "O27": [5.93, 10.76, 11.04], "O28": [5.2, 2.65, 4.39], "O29": [7.35, 4.81, 9.73], "O30": [5.32, 3.8, 11.09], "O31": [1.43, 4.14, 6.66], "O32": [4.11, 11.25, 4.72], "O33": [5.93, 7.72, 7.25], "O34": [2.47, 8.64, 8.59], "O35": [10.5, 1.64, 6.96], "O36": [5.76, 6.27, 11.53], "O37": [3.07, 11.15, 2.49], "O38": [9.95, 3.52, 11.6], "O39": [9.89, 1.64, 9.59], "O40": [2.86, 3.35, 3.25], "O41": [3.73, 10.82, 9.44], "O42": [1.37, 2.34, 8.55], "O43": [0.93, -0.23, 8.57], "O44": [7.2, 9.99, 6.17], "O45": [10.65, 5.83, 5.38], "O46": [9.45, 0.94, 0.59], "O47": [3.59, 8.78, 3.79], "O48": [9.92, 4.56, 2.79], "O49": [2.41, 6.13, 8.23], "O50": [8.32, 7.53, 9.67], "O51": [2.47, 1.77, 6.2], "O52": [6.78, 0.91, 1.2], "O53": [3.73, 3.32, 7.87], "O54": [5.7, 1.97, 9.26], "O55": [10.0, 10.4, 5.1], "O56": [10.48, 0.89, 3.0], "O57": [1.19, 0.58, 0.6], "O58": [5.08, 2.56, 1.94], "O59": [4.05, 6.93, 2.04], "O60": [4.88, 8.51, 9.91], "O61": [4.96, 5.71, 9.15], "O62": [3.18, 9.71, 0.42], "O63": [10.66, 6.79, 7.75], "O64": [10.86, 9.95, 1.33], "O65": [8.8, 7.97, 5.36], "O66": [7.84, 5.43, 1.69], "O67": [6.12, 7.45, 3.95], "O68": [1.23, 4.86, 1.47], "O69": [7.8, 2.2, 10.7], "O70": [1.63, 10.22, 4.55], "O71": [11.0, 8.53, 3.45], "O72": [11.0, 3.1, 4.73], "Si73": [10.66, 0.35, 1.49], "Si74": [2.9, 11.24, 0.87], "Si75": [9.88, 7.08, 6.23], "Si76": [0.23, 1.2, 8.3], "Si77": [0.4, 9.18, 4.62], "Si78": [2.58, 10.24, 8.44], "Si79": [9.07, 8.97, 9.78], "Si80": [10.16, 8.69, 2.05], "Si81": [5.18, 10.12, 9.76], "Si82": [7.49, 10.5, 7.68], "Si83": [3.55, 0.56, 6.19], "Si84": [9.39, 2.11, 11.12], "Si85": [8.33, 4.58, 2.99], "Si86": [2.26, 2.92, 7.33], "Si87": [5.08, 2.43, 7.86], "Si88": [4.44, 3.47, 3.1], "Si89": [5.85, 5.13, 10.37], "Zr90": [9.0, 5.82, 9.06], "Zr91": [6.68, 3.81, 5.23], "Zr92": [5.59, 1.87, 11.45], "Zr93": [1.73, 6.25, 6.35], "Zr94": [6.93, 6.95, 5.8], "Zr95": [4.05, 6.89, 4.14], "Zr96": [7.11, 10.05, 0.98], "Zr97": [1.15, 4.36, 3.39], "Zr98": [10.35, 5.33, 0.81], "Zr99": [8.01, 9.9, 4.4], "Zr100": [7.82, 2.53, 8.68], "Zr101": [4.26, 7.27, 8.21], "Zr102": [1.16, 7.15, 9.56], "Zr103": [3.88, 7.88, 0.24], "Zr104": [9.87, 1.35, 4.86], "Zr105": [10.11, 4.05, 6.37], "Zr106": [6.4, 1.32, 3.09], "Zr107": [6.13, 6.57, 1.91], "Fe108": [3.12, 10.29, 3.84]}}, "gap_in_hse06_ev": 5.34, "gap_in_r2scan_ev": 4.04, "levels": [{"charges": "+1/0", "above_valence_edge_in_hse06_ev": 1.83, "below_conduction_edge_in_hse06_ev": 3.51, "above_valence_edge_in_r2scan_ev": 0.57, "notes_on_hse06": ["Here the spin changes on the atoms beside the Fe, and hardly on the Fe itself."]}, {"charges": "0/−1", "above_valence_edge_in_hse06_ev": 1.56, "below_conduction_edge_in_hse06_ev": 3.78, "above_valence_edge_in_r2scan_ev": 1.05, "notes_on_hse06": ["Here the spin changes on the atoms beside the Fe, and hardly on the Fe itself."]}, {"charges": "−1/−2", "above_valence_edge_in_hse06_ev": 3.26, "below_conduction_edge_in_hse06_ev": 2.07, "above_valence_edge_in_r2scan_ev": 2.74}, {"charges": "−2/−3", "above_valence_edge_in_hse06_ev": 5.54, "below_conduction_edge_in_hse06_ev": -0.2, "above_valence_edge_in_r2scan_ev": 4.4, "notes_on_hse06": ["Here it lies above the conduction edge, so charge −3 is at best metastable."]}, {"charges": "+1/−1", "above_valence_edge_in_hse06_ev": 1.69, "below_conduction_edge_in_hse06_ev": 3.64, "above_valence_edge_in_r2scan_ev": 0.81}], "vertical_levels": [{"from_charge": "+1", "to_charge": "0", "above_valence_edge_in_hse06_ev": 3.78, "below_conduction_edge_in_hse06_ev": 1.56}, {"from_charge": "0", "to_charge": "−1", "above_valence_edge_in_hse06_ev": 3.27, "below_conduction_edge_in_hse06_ev": 2.07}, {"from_charge": "−1", "to_charge": "0", "above_valence_edge_in_hse06_ev": 0.19, "below_conduction_edge_in_hse06_ev": 5.15}, {"from_charge": "−1", "to_charge": "−2", "above_valence_edge_in_hse06_ev": 5.15, "below_conduction_edge_in_hse06_ev": 0.19}, {"from_charge": "−2", "to_charge": "−1", "above_valence_edge_in_hse06_ev": 1.97, "below_conduction_edge_in_hse06_ev": 3.37}, {"from_charge": "−3", "to_charge": "−2", "above_valence_edge_in_hse06_ev": 4.3, "below_conduction_edge_in_hse06_ev": 1.04}], "u_by_charge_in_hse06_ev": {"−2": 2.27}, "states_in_hse06": [{"charge": "+1", "unpaired_electrons": 5, "carriers": "on or beside the defect", "lowest_of_the_charges_tried_at_fermi_levels": "below 1.69 eV", "formation_energy_in_r2scan_ev": 5.27, "correction_included_in_hse06_ev": 0.21, "bonds_of_the_added_Fe": "O at 1.83, O at 1.86, O at 1.90, O at 1.95 Å", "new_bonds_between_anions": ["O47–O59 at 1.43 Å"], "atoms_with_most_spin": [{"atom": "Fe108", "spin": 4.25}, {"atom": "O70", "spin": 0.2, "from_the_added_atom_angstrom": 1.8, "bonds": "Si at 1.60, Fe at 1.83 Å"}, {"atom": "O37", "spin": 0.19, "from_the_added_atom_angstrom": 1.9, "bonds": "Si at 1.65, Fe at 1.86, Zr at 2.43 Å"}, {"atom": "O32", "spin": 0.15, "from_the_added_atom_angstrom": 1.9, "bonds": "Si at 1.61, Fe at 1.90, Zr at 2.38 Å"}], "other_minima": [{"uncorrected_energy_over_this_in_hse06_ev": 1.26, "unpaired_electrons": 3}, {"uncorrected_energy_over_this_in_hse06_ev": 1.44, "unpaired_electrons": 3, "carriers": "some trapped elsewhere in the film"}, {"uncorrected_energy_over_this_in_hse06_ev": 1.5, "unpaired_electrons": 3, "carriers": "some trapped elsewhere in the film"}, {"uncorrected_energy_over_this_in_hse06_ev": 1.55, "unpaired_electrons": 5}, {"uncorrected_energy_over_this_in_hse06_ev": 1.85, "unpaired_electrons": 5}], "unpaired_electrons_tried_in_either_method": [1, 3, 5], "starts": {"HSE06": 7, "r²SCAN": 20}, "largest_force_ev_per_angstrom": 0.013, "relaxed_positions_of_atoms_that_moved_over_0.15_angstrom": {"O2": [5.53, 5.37, 5.62], "O3": [2.22, 5.57, 4.45], "O11": [8.56, 9.91, 11.06], "O12": [6.45, 10.16, 3.15], "O15": [8.44, 6.38, 7.13], "O16": [7.7, 0.69, 4.31], "O17": [9.18, 3.95, 8.22], "O18": [7.91, 5.32, 4.59], "O20": [4.88, 4.99, 2.98], "O22": [7.55, 3.28, 3.3], "O24": [3.38, 7.09, 6.18], "O26": [3.63, 1.24, -0.04], "O29": [7.3, 5.08, 10.06], "O32": [4.48, 11.28, 4.75], "O33": [5.76, 7.62, 7.23], "O36": [5.35, 6.21, 11.81], "O37": [3.99, 11.29, 2.32], "O40": [2.83, 3.22, 3.17], "O44": [7.21, 9.84, 6.16], "O45": [10.51, 5.76, 5.64], "O46": [9.77, 0.97, 0.46], "O47": [3.53, 8.23, 3.46], "O50": [8.37, 7.62, 9.85], "O52": [6.68, 0.76, 1.37], "O56": [10.25, 0.91, 2.99], "O57": [1.43, 0.64, 1.18], "O59": [3.82, 7.33, 2.39], "O61": [4.88, 5.73, 9.31], "O66": [7.77, 5.63, 1.9], "O70": [1.73, 10.0, 4.42], "Si74": [3.16, 11.37, 0.9], "Si75": [9.79, 7.13, 6.35], "Si85": [8.32, 4.68, 3.13], "Si89": [5.73, 5.17, 10.56], "Zr90": [8.89, 5.88, 9.18], "Zr93": [1.59, 6.19, 6.43], "Zr95": [4.09, 6.41, 4.42], "Zr97": [1.13, 4.21, 3.36], "Zr100": [7.87, 2.39, 8.65], "Zr104": [9.64, 1.33, 4.8], "Zr105": [10.16, 3.87, 6.44], "Zr106": [5.87, 0.93, 3.21], "Fe108": [3.39, 10.16, 3.68]}}, {"charge": "0", "unpaired_electrons": 4, "carriers": "on or beside the defect", "formation_energy_in_r2scan_ev": 5.84, "bonds_of_the_added_Fe": "O at 1.79, O at 1.84, O at 1.90, O at 1.91 Å", "atoms_with_most_spin": [{"atom": "Fe108", "spin": 4.18}, {"atom": "O59", "spin": -0.42, "from_the_added_atom_angstrom": 3.5, "bonds": "Zr at 2.13, Zr at 2.17, Zr at 2.21 Å"}, {"atom": "O47", "spin": -0.29, "from_the_added_atom_angstrom": 1.8, "bonds": "Fe at 1.79, Zr at 2.03 Å"}, {"atom": "O70", "spin": 0.17, "from_the_added_atom_angstrom": 1.8, "bonds": "Si at 1.60, Fe at 1.84 Å"}], "other_minima": [{"uncorrected_energy_over_this_in_hse06_ev": 0.35, "unpaired_electrons": 4}, {"uncorrected_energy_over_this_in_hse06_ev": 0.79, "unpaired_electrons": 4}], "unpaired_electrons_tried_in_either_method": [0, 2, 4], "starts": {"HSE06": 3, "r²SCAN": 20}, "largest_force_ev_per_angstrom": 0.03, "relaxed_positions_of_atoms_that_moved_over_0.15_angstrom": {"O2": [5.55, 5.38, 5.61], "O3": [2.21, 5.64, 4.4], "O11": [8.57, 9.88, 11.08], "O12": [6.44, 10.17, 3.14], "O13": [4.94, 1.18, 7.03], "O15": [8.46, 6.34, 7.09], "O16": [7.68, 0.7, 4.3], "O18": [7.94, 5.31, 4.56], "O20": [4.96, 4.97, 3.02], "O26": [3.64, 1.24, -0.02], "O29": [7.34, 4.95, 9.9], "O32": [4.5, 11.32, 4.78], "O33": [5.78, 7.65, 7.21], "O36": [5.54, 6.25, 11.66], "O37": [3.99, 11.33, 2.36], "O45": [10.53, 5.79, 5.59], "O46": [9.79, 0.97, 0.43], "O47": [3.61, 8.44, 3.74], "O50": [8.37, 7.59, 9.83], "O51": [2.6, 1.8, 6.15], "O52": [6.66, 0.78, 1.36], "O56": [10.23, 0.9, 2.97], "O57": [1.44, 0.63, 1.18], "O59": [3.94, 7.09, 2.19], "O66": [7.79, 5.59, 1.85], "Si74": [3.18, 11.36, 0.93], "Si83": [3.7, 0.6, 6.19], "Zr95": [4.07, 6.54, 4.29], "Zr104": [9.61, 1.33, 4.77], "Zr105": [10.17, 3.9, 6.38], "Zr106": [5.83, 0.93, 3.21], "Fe108": [3.34, 10.21, 3.76]}}, {"charge": "−1", "unpaired_electrons": 5, "carriers": "on or beside the defect", "lowest_of_the_charges_tried_at_fermi_levels": "above 1.69 eV and below 3.26 eV", "formation_energy_in_r2scan_ev": 6.89, "correction_included_in_hse06_ev": 0.08, "bonds_of_the_added_Fe": "O at 1.76, O at 1.86, O at 1.93, O at 1.93 Å", "atoms_with_most_spin": [{"atom": "Fe108", "spin": 4.21}, {"atom": "O47", "spin": 0.27, "from_the_added_atom_angstrom": 1.8, "bonds": "Fe at 1.76, Zr at 1.90 Å"}, {"atom": "O70", "spin": 0.16, "from_the_added_atom_angstrom": 1.9, "bonds": "Si at 1.60, Fe at 1.86 Å"}, {"atom": "O32", "spin": 0.13, "from_the_added_atom_angstrom": 1.9, "bonds": "Si at 1.60, Fe at 1.93, Zr at 2.30 Å"}], "unpaired_electrons_tried_in_either_method": [1, 3, 5], "starts": {"HSE06": 2, "r²SCAN": 24}, "largest_force_ev_per_angstrom": 0.023, "relaxed_positions_of_atoms_that_moved_over_0.15_angstrom": {"O3": [2.14, 5.71, 4.34], "O12": [6.42, 10.15, 3.14], "O13": [4.93, 1.17, 7.06], "O15": [8.45, 6.35, 7.08], "O16": [7.66, 0.7, 4.29], "O18": [7.95, 5.31, 4.53], "O24": [3.43, 6.96, 6.19], "O26": [3.64, 1.23, -0.02], "O32": [4.5, 11.36, 4.78], "O33": [5.77, 7.67, 7.19], "O37": [4.01, 11.3, 2.36], "O39": [9.96, 1.76, 9.49], "O45": [10.52, 5.79, 5.59], "O46": [9.86, 0.95, 0.38], "O47": [3.53, 8.53, 4.01], "O50": [8.36, 7.56, 9.82], "O51": [2.62, 1.81, 6.15], "O52": [6.65, 0.77, 1.36], "O54": [5.8, 2.08, 9.32], "O56": [10.19, 0.89, 2.93], "O57": [1.46, 0.6, 1.22], "O66": [7.81, 5.55, 1.8], "O70": [1.52, 10.28, 4.46], "O72": [10.91, 3.04, 4.62], "Si74": [3.2, 11.32, 0.93], "Si83": [3.71, 0.6, 6.2], "Zr95": [3.99, 6.7, 4.18], "Zr104": [9.59, 1.32, 4.73], "Zr105": [10.19, 3.88, 6.34], "Zr106": [5.79, 0.91, 3.21], "Fe108": [3.27, 10.26, 3.8]}}, {"charge": "−2", "unpaired_electrons": 4, "carriers": "on or beside the defect", "lowest_of_the_charges_tried_at_fermi_levels": "above 3.26 eV", "formation_energy_in_r2scan_ev": 9.64, "correction_included_in_hse06_ev": 0.31, "bonds_of_the_added_Fe": "O at 1.87, O at 1.96, O at 2.00, O at 2.04 Å", "atoms_with_most_spin": [{"atom": "Fe108", "spin": 3.67}, {"atom": "O70", "spin": 0.1, "from_the_added_atom_angstrom": 1.9, "bonds": "Si at 1.56, Fe at 1.87 Å"}], "other_minima": [{"uncorrected_energy_over_this_in_hse06_ev": 0.42, "unpaired_electrons": 4}], "unpaired_electrons_tried_in_either_method": [0, 2, 4], "starts": {"HSE06": 2, "r²SCAN": 25}, "largest_force_ev_per_angstrom": 0.034, "relaxed_positions_of_atoms_that_moved_over_0.15_angstrom": {"O2": [5.71, 5.17, 5.93], "O3": [1.95, 5.73, 4.14], "O4": [2.59, 7.13, 10.8], "O6": [0.06, 8.1, 5.81], "O7": [3.05, 10.59, 6.89], "O8": [10.65, 8.82, 10.04], "O9": [7.85, 0.78, 7.89], "O10": [6.48, 3.1, 7.2], "O12": [6.35, 9.98, 3.2], "O13": [4.87, 1.06, 7.05], "O14": [5.66, 8.35, 1.18], "O15": [8.25, 6.58, 7.15], "O16": [7.43, 0.72, 4.25], "O17": [9.29, 4.05, 8.03], "O18": [7.84, 5.36, 4.52], "O20": [5.5, 4.73, 3.13], "O22": [8.1, 3.17, 3.32], "O23": [6.22, 10.15, 8.61], "O24": [2.96, 7.48, 5.63], "O26": [3.63, 1.37, -0.09], "O29": [7.42, 4.64, 9.62], "O30": [5.57, 3.74, 11.29], "O31": [1.54, 4.18, 6.55], "O32": [4.34, 11.29, 4.72], "O33": [5.38, 7.62, 7.21], "O35": [10.75, 1.88, 7.05], "O36": [6.34, 6.16, 11.54], "O37": [4.02, 11.29, 2.2], "O38": [9.83, 3.52, 11.79], "O39": [10.04, 2.05, 9.51], "O40": [3.05, 3.42, 3.14], "O42": [1.66, 2.45, 8.56], "O43": [1.0, -0.07, 8.7], "O45": [10.36, 5.81, 5.7], "O46": [9.95, 0.82, 0.11], "O47": [2.96, 8.53, 2.57], "O48": [10.06, 4.99, 2.93], "O49": [2.36, 6.25, 8.07], "O50": [8.34, 7.49, 9.89], "O51": [2.64, 1.88, 6.1], "O52": [6.65, 0.61, 1.42], "O53": [3.91, 3.41, 7.78], "O54": [5.81, 2.07, 9.31], "O55": [9.79, 10.58, 4.87], "O56": [10.07, 0.95, 2.64], "O57": [1.44, 0.71, 1.18], "O58": [5.15, 2.38, 1.94], "O59": [4.0, 6.39, 1.78], "O60": [4.81, 8.5, 10.11], "O61": [4.98, 5.61, 9.4], "O62": [3.05, 9.95, 0.23], "O63": [10.56, 6.92, 7.86], "O65": [8.52, 7.92, 5.2], "O66": [7.95, 5.53, 1.85], "O67": [5.58, 7.29, 3.99], "O68": [1.16, 4.64, 1.23], "O69": [7.91, 2.04, 10.72], "O70": [1.51, 10.09, 4.64], "O71": [10.82, 8.53, 3.49], "O72": [10.9, 3.02, 4.46], "Si73": [10.8, 0.33, 1.37], "Si74": [3.17, 11.45, 0.81], "Si75": [9.59, 7.18, 6.32], "Si76": [0.43, 1.4, 8.36], "Si77": [0.18, 9.27, 4.62], "Si85": [8.49, 4.75, 3.16], "Si86": [2.44, 3.01, 7.24], "Si88": [4.63, 3.4, 3.06], "Si89": [6.04, 5.01, 10.46], "Zr92": [5.75, 1.78, 11.51], "Zr93": [1.5, 6.36, 6.22], "Zr94": [6.54, 6.89, 5.81], "Zr95": [3.53, 7.09, 3.74], "Zr96": [6.98, 9.87, 1.04], "Zr97": [1.22, 4.16, 3.14], "Zr101": [4.14, 7.18, 8.62], "Zr103": [3.63, 8.08, 0.54], "Zr104": [9.26, 1.58, 4.27], "Zr105": [10.32, 3.76, 6.31], "Zr106": [5.57, 0.73, 3.22], "Zr107": [6.03, 6.39, 1.89], "Fe108": [3.04, 10.21, 3.57]}}, {"charge": "−3", "unpaired_electrons": 3, "carriers": "on or beside the defect", "formation_energy_in_r2scan_ev": 14.04, "correction_included_in_hse06_ev": 0.91, "bonds_of_the_added_Fe": "O at 1.90, O at 1.93, O at 2.08, O at 2.14 Å", "atoms_with_most_spin": [{"atom": "Fe108", "spin": 3.32}, {"atom": "Zr95", "spin": -0.41, "from_the_added_atom_angstrom": 2.8, "bonds": "O at 2.02, O at 2.11, O at 2.15, O at 2.15, O at 2.19 Å"}], "other_minima": [{"uncorrected_energy_over_this_in_hse06_ev": -0.09, "unpaired_electrons": 5, "carriers": "some trapped elsewhere in the film"}], "unpaired_electrons_tried_in_either_method": [1, 3, 5], "starts": {"HSE06": 2, "r²SCAN": 29}, "largest_force_ev_per_angstrom": 0.017, "relaxed_positions_of_atoms_that_moved_over_0.15_angstrom": {"O2": [5.78, 5.17, 5.95], "O3": [1.91, 5.94, 4.2], "O6": [0.12, 8.1, 5.82], "O8": [10.65, 8.83, 10.04], "O9": [7.9, 0.79, 7.91], "O10": [6.49, 3.06, 7.17], "O12": [6.37, 10.01, 3.18], "O13": [4.87, 1.03, 7.03], "O14": [5.71, 8.34, 1.16], "O15": [8.3, 6.55, 7.14], "O16": [7.47, 0.73, 4.19], "O17": [9.31, 4.04, 8.06], "O20": [5.65, 4.68, 3.16], "O22": [8.17, 3.17, 3.29], "O23": [6.23, 10.18, 8.59], "O24": [3.23, 7.23, 5.98], "O26": [3.63, 1.32, -0.11], "O29": [7.38, 4.67, 9.59], "O30": [5.46, 3.74, 11.16], "O31": [1.57, 4.16, 6.55], "O32": [4.36, 11.26, 4.71], "O33": [5.59, 7.71, 7.17], "O35": [10.75, 1.88, 7.05], "O36": [6.24, 6.13, 11.54], "O37": [4.01, 11.25, 2.2], "O38": [9.88, 3.53, 11.8], "O39": [10.06, 2.02, 9.54], "O40": [3.08, 3.59, 3.25], "O41": [3.81, 10.81, 9.29], "O42": [1.68, 2.44, 8.56], "O43": [1.0, -0.09, 8.67], "O45": [10.4, 5.8, 5.72], "O46": [9.88, 0.83, 0.17], "O47": [2.95, 8.48, 2.41], "O48": [10.09, 5.04, 2.94], "O50": [8.34, 7.49, 9.9], "O51": [2.63, 1.84, 6.1], "O52": [6.6, 0.65, 1.39], "O53": [3.93, 3.38, 7.77], "O55": [9.82, 10.59, 4.89], "O56": [10.17, 0.93, 2.68], "O57": [1.45, 0.67, 1.08], "O59": [4.07, 6.38, 1.89], "O62": [3.12, 9.91, 0.16], "O63": [10.58, 6.93, 7.87], "O65": [8.58, 7.95, 5.23], "O66": [7.98, 5.51, 1.8], "O67": [5.69, 7.31, 3.98], "O68": [1.2, 4.69, 1.29], "O69": [7.91, 2.1, 10.72], "O70": [1.54, 10.1, 4.66], "O71": [10.83, 8.56, 3.49], "O72": [10.93, 3.09, 4.47], "Si73": [10.81, 0.31, 1.37], "Si74": [3.19, 11.38, 0.8], "Si75": [9.65, 7.19, 6.33], "Si76": [0.44, 1.39, 8.36], "Si77": [0.21, 9.28, 4.63], "Si85": [8.52, 4.75, 3.13], "Si86": [2.46, 2.98, 7.24], "Si88": [4.65, 3.44, 3.08], "Zr91": [6.76, 3.7, 5.15], "Zr93": [1.55, 6.33, 6.33], "Zr94": [6.65, 6.88, 5.77], "Zr95": [3.59, 7.22, 3.86], "Zr96": [6.98, 9.9, 1.03], "Zr97": [1.24, 4.33, 3.23], "Zr101": [4.15, 7.22, 8.37], "Zr103": [3.64, 8.02, 0.55], "Zr104": [9.29, 1.58, 4.26], "Zr105": [10.33, 3.77, 6.31], "Zr106": [5.51, 0.73, 3.19], "Zr107": [6.05, 6.4, 1.91], "Fe108": [3.16, 9.93, 3.66]}}]}